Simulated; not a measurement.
{"film": "amorphous InGaZnO₄ (cooled at 270 K/ps)", "defect": "one Cl in place of an O", "method": "Plane-wave PAW DFT in our DFT code, at the one k-point (¼, ¼, ¼) and at the film's own fixed lattice. r²SCAN found the structures, with the middle of a smooth cutoff at 330 eV in the searches and then at 540 eV. HSE06, DD-PBE0 and HISS are single points at those structures, at 510 eV. DD-PBE0 has 1/ε∞ = 0.279 of exact exchange, by the film's calculated ε∞, and HISS is a double range-separated hybrid. An even number of electrons was relaxed without spin, and then tested for a lower magnetic state in r²SCAN, but not in the hybrids. \"HSE06, relaxed\" is no single point, but has each structure converged again in HSE06. At each charge DFT relaxed starting structures about the site. Where a first round of those gave a form of the wanted sort, with an even number of electrons, a learned potential proposed more. The lowest form of that sort was taken, which needn't be the lowest in the cell. Where hops were searched, it then settled, step by step, into any lower minimum that it reaches with its charge kept, either over less than 0.2 eV or, if that minimum is no hop away, by a way no higher than its lowest hop. The film wasn't annealed about it. At +1 it's the ion Cl⁻ at the chosen O's site, or within 2.5 Å of it. At −1, r²SCAN searched for a form that traps two further electrons on metals, of which one lies within 4.2 Å of that site or of the ion. Where there is none, or the level (+1/−1) lies over the conduction edge, it's a shallow donor as far as this search shows, and any such trap is at most metastable. Its starts had the ion at or beside its site, so that form and level are for an ion that has had no time to diffuse away. Parting into a neutral vacancy and a distant ion is often lower, and is estimated apart, where both were calculated. That adds the vacancy's formation energy to that of the added ion that is its cell's lowest in r²SCAN, with no interaction or barrier. Charge 0 wasn't searched, since all three traps of one electron that we tested gave it to the band in a larger cell. A formation energy has the Fermi level at the same method's conduction edge, counts Cl from ½Cl₂ and O from ½O₂ at rest, and has Kumagai and Oba's correction for a charge's images. A level (q/q′) is the Fermi level at which those charges' lowest forms tie. Unless they say otherwise, levels are counted from the same method's conduction edge in the perfect cell, with its atoms at rest, so a positive one is in the band. The valence edge is that cell's highest filled level, and a level under it means that the holes would rather be in the band. Two charges' forms may lie at different places, and what is calculated from both then includes the energy of that move. A site that has no such form, as one that traps nothing, has no value. Two sites that lead to one form count once. Each quantity is over the sites that have it in all the methods shown, if there are at least four, and a method that lacks over a fifth of its sites isn't shown. Any groups are by the metals about the defect's anion, or for a level or a filling about the O that was taken out.", "film's_making": "The film is modelled by 8 cubic, periodic and stoichiometric cells of 168 atoms, with no surface and no hydrogen of their own. A learned potential cooled each from a melt, at 270 K/ps from 1,900 to 700 K, at no pressure. r²SCAN relaxed the cells to zero pressure, though a cube keeps a shear stress of about 1 GPa, and aged them: it put a vacancy (neutral, and +2) or a proton at each O, or a hydride beside each metal atom, relaxed, undid that and relaxed again, and kept any form that was over 0.04 eV lower with no O–O or metal–metal bond. A wider search can still find lower ones. A sputtered or ALD film isn't made so, and its structure may differ.", "known_errors": {"levels": "At 30 sites of ten such defects in three compositions, r²SCAN's search was repeated with up to twice the starts and other random shakes. Of their 55 forms, 51 kept their energy within 0.05 eV. The other four differed by 0.3 to 0.5 eV (20 to 35% of r²SCAN's mean gap), two each way, so a search can miss a lower form. The two that fell were among the five traps beside F or Cl, so the level (+1/−1) may well be too high, there by 0.15 eV. In cells four times as large, relaxed again in r²SCAN at the lower cutoff and with no new search, 55 formation energies moved by 0.13 eV, and 39 levels by 0.12 (root mean squares; both about 9% of that gap). Those of charged added O, of two holes and of two trapped electrons moved by up to 0.5. At the same structures, 16 r²SCAN levels differed in VASP by 0.04 eV, and 47 formation energies by 0.08 (root mean squares; 3 and 6% of that gap). At 15 sites this defect's formation energy at +1 was higher there, by 0.13 eV (9%) on average, for a reason that we haven't traced. From each method's conduction edge, 27 two-electron levels of added O, and of N, F or Cl in an O's place, lay on average 0.60 eV higher in r²SCAN than in the RPA with G₀W₀'s edge, and 0.42 higher in HSE06 (20 and 14% of G₀W₀'s gap). DD-PBE0's and HISS's differed from the RPA's by 2 and 4% of it (root mean squares)."}, "lab_check": {"levels": "No energy or level of this defect in an amorphous film was compared with a measurement, so those and their trends with composition are unchecked. In crystals, the enthalpies of making ZnCl₂, GaCl₃ and InCl₃ from their metals' oxides and Cl₂, with O₂ given off, were compared with measured ones, at 298 K and with r²SCAN's harmonic modes. HSE06's were 0.06 eV off for each Cl (a root mean square; 25% of these small enthalpies), within our bar of 0.2 eV, r²SCAN's 28%, DD-PBE0's 24% and HISS's 9%. HSE06's changes between metals were off by 12% of the measured changes, within our bar of 50%. None has dispersion, which would lower these open crystals, so errors may cancel there. HSE06's gap of amorphous InGaZnO₄ is 21% under measured ones, and DD-PBE0's and HISS's are 8 to 9% over."}, "density_g/cm³": 5.75, "sites": "8 in 8 cells, each an O that was chosen at random, apart from its cell's others", "of_which_had_their_hops_searched,_and_so_could_settle_lower": 8, "mean_gap_eV": {"r²SCAN": 1.31, "HSE06": 2.42, "DD-PBE0": 3.4, "HISS": 3.32, "HSE06, relaxed": 2.48}, "sites_with_a_form_from_r²SCAN's_search,_by_charge": {"+1": 8, "−1": 8}, "sites_with_both_even_charges,_by_the_stablest_at_the_conduction_edge": {"r²SCAN": {"+1": 8}, "HSE06": {"+1": 8}, "DD-PBE0": {"−1": 4, "+1": 4}, "HISS": {"+1": 7, "−1": 1}, "HSE06, relaxed": {"+1": 7}}, "the level (+1/−1) from the conduction edge, in eV": {"sites": 7, "mean": {"r²SCAN": 0.75, "HSE06": 0.52, "DD-PBE0": 0.12, "HISS": 0.21}, "standard_deviation": {"r²SCAN": 0.18, "HSE06": 0.18, "HISS": 0.22}, "least": {"r²SCAN": 0.57, "HSE06": 0.3, "DD-PBE0": -0.13, "HISS": -0.12, "HSE06, relaxed": 0.26}, "most": {"r²SCAN": 0.95, "HSE06": 0.76, "DD-PBE0": 0.37, "HISS": 0.51, "HSE06, relaxed": 0.74}, "note": "At 3 of the 7 the trap is shallow in r²SCAN, and a larger cell may not hold it."}, "the formation energy at charge +1, in eV": {"sites": 8, "mean": {"r²SCAN": 1.49, "HSE06": 1.83, "DD-PBE0": 2.23, "HISS": 2.34, "HSE06, relaxed": 1.85}, "standard_deviation": {"r²SCAN": 0.75, "HSE06": 0.77, "DD-PBE0": 0.78, "HISS": 0.87, "HSE06, relaxed": 0.76}, "least": {"r²SCAN": 0.43, "HSE06": 0.81, "DD-PBE0": 1.14, "HISS": 0.97, "HSE06, relaxed": 0.85}, "most": {"r²SCAN": 2.58, "HSE06": 2.99, "DD-PBE0": 3.42, "HISS": 3.63, "HSE06, relaxed": 2.99}}, "the formation energy at charge −1, in eV": {"sites": 7, "mean": {"r²SCAN": 3.04, "HSE06": 2.89, "DD-PBE0": 2.49, "HISS": 2.73, "HSE06, relaxed": 2.85}, "standard_deviation": {"r²SCAN": 0.82, "HSE06": 0.87, "DD-PBE0": 0.89, "HISS": 0.99, "HSE06, relaxed": 0.87}, "least": {"r²SCAN": 1.84, "HSE06": 1.51, "DD-PBE0": 1.03, "HISS": 0.99, "HSE06, relaxed": 1.47}, "most": {"r²SCAN": 3.96, "HSE06": 3.8, "DD-PBE0": 3.4, "HISS": 3.82, "HSE06, relaxed": 3.77}, "note": "At 3 of the 7 the trap is shallow in r²SCAN, and a larger cell may not hold it."}, "the Fermi level at which the ion at charge +1 would take two electrons and part into a neutral vacancy and a distant ion, from the conduction edge, in eV": {"sites": 7, "mean": {"r²SCAN": 0.56, "DD-PBE0": -0.05, "HISS": 0.04, "HSE06, relaxed": 0.31}, "most": {"r²SCAN": 1.15, "HSE06": 0.8, "DD-PBE0": 0.37, "HSE06, relaxed": 0.77}}, "the energy of filling the same site's vacancy from ½Cl₂, from charge 0 to +1, with electrons at the conduction edge, in eV": {"sites": 7, "mean": {"r²SCAN": -2.46, "HSE06": -1.92, "DD-PBE0": -1.59, "HISS": -1.87, "HSE06, relaxed": -1.88}, "standard_deviation": {"r²SCAN": 0.63, "HSE06": 0.59, "DD-PBE0": 0.59, "HISS": 0.63, "HSE06, relaxed": 0.59}, "least": {"r²SCAN": -3.45, "HSE06": -2.8, "DD-PBE0": -2.44, "HISS": -2.68, "HSE06, relaxed": -2.79}, "most": {"r²SCAN": -1.62, "HSE06": -0.99, "DD-PBE0": -0.63, "HISS": -0.84, "HSE06, relaxed": -0.98}}, "the energy of filling the same site's vacancy from ½Cl₂, from charge +2 to +1, with electrons at the conduction edge, in eV": {"sites": 7, "mean": {"r²SCAN": -2.18, "HSE06": -2.08, "DD-PBE0": -2.55, "HISS": -2.64, "HSE06, relaxed": -2.1}, "standard_deviation": {"r²SCAN": 1.09, "HSE06": 1.12, "DD-PBE0": 1.13, "HISS": 1.18, "HSE06, relaxed": 1.12}, "least": {"r²SCAN": -3.62, "HSE06": -3.51, "DD-PBE0": -4.0, "HISS": -4.16, "HSE06, relaxed": -3.54}, "most": {"r²SCAN": -0.56, "HSE06": -0.43, "DD-PBE0": -0.86, "HISS": -0.85, "HSE06, relaxed": -0.46}}}